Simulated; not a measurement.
{"formula": "ZrCuGeAs", "space_group": "P4/nmm", "property": "electric field gradients and quadrupole couplings", "method": {"name": "r²SCAN", "program": "dft", "known_error": "In our tests on 74 crystals, 83 quadrupole couplings of various elements lay typically 10% from the measured ones, and within 25% four times in five, though small ones can be far off."}, "notes": ["The gradients are for atoms at rest. Vzz is the tensor's principal value of largest size. A coupling is the size of eQVzz/h, for the isotope's tabulated quadrupole moment Q (Stone, IAEA, INDC(NDS)-0833, 2021).", "The remaining notes are on the crystal's structure and ground state.", "A crystal with this formula and space group has been made, but this one began from another, predicted structure, and needn't have the same arrangement of atoms."], "caution": "Some of these results are doubtful; see the notes after them.", "structure": {"origin_choice": 2, "cell": {"a": 3.836, "c": 9.063}, "sites": [["Zr", "2c", 0.25, 0.25, 0.2651], ["Cu", "2a", 0.75, 0.25, 0], ["Ge", "2c", 0.25, 0.25, 0.8305], ["As", "2b", 0.75, 0.25, 0.5]], "relaxed_in": "r²SCAN", "starting_structure": "a calculated one from the Open Quantum Materials Database"}, "values": {"sites": {"Zr": {"Vzz_1e21_V_per_m2": -0.11, "asymmetry": 0.0, "isotope": "91Zr", "quadrupole_coupling_size_MHz": 0.466, "highest_NQR_line_MHz": 0.14}, "Cu": {"Vzz_1e21_V_per_m2": 0.77, "asymmetry": 0.0, "Vzz_axis": "along c", "isotope": "63Cu", "quadrupole_coupling_size_MHz": 4.12, "highest_NQR_line_MHz": 2.06}, "Ge": {"Vzz_1e21_V_per_m2": 8.33, "asymmetry": 0.0, "isotope": "73Ge", "quadrupole_coupling_size_MHz": 39.5, "highest_NQR_line_MHz": 6.58}, "As": {"Vzz_1e21_V_per_m2": -19.8, "asymmetry": 0.0, "isotope": "75As", "quadrupole_coupling_size_MHz": 149, "highest_NQR_line_MHz": 74.4}}}, "ground_state": {"method": "r²SCAN", "program": "dft", "energy_above_hull_meV_per_atom": 76, "magnetic_order": "none"}, "notes_on_the_results": {"notes": ["By Löwdin's projections, Cu's d orbitals hold 9.71 electrons, and dxy + dx²−y² − (dxz + dyz)/2 − dz² is +0.02, with z along the axis of Vzz. These counts move charge from anions to cations, so they compare only between sites with like neighbours, and to about 0.03 electron. A positive imbalance makes Vzz more positive, but uneven p orbitals, which aren't counted, often outweigh it.", "At Zr, Ge and As, a coarser mesh of k-points may change the gradient by up to a quarter, or by 0.04 × 10²¹ V/m² where it is small.", "The remaining notes are on the crystal's structure and ground state.", "Another structure of this formula, one from the Materials Project in space group P4/nmm too but with its atoms arranged differently, lies 73 meV per atom below the crystal."]}, "run_times": {"this_property": ["r²SCAN single point with electric field gradients (8 atoms, 2,904 k-points): 20 s on 16 vCPUs (AMD EPYC).", "r²SCAN single point with electric field gradients (8 atoms, 1,440 k-points): 30 s on 4 vCPUs (AMD EPYC).", "r²SCAN single point (8 atoms, 648 k-points): 23 s on 4 vCPUs (AMD EPYC).", "Together these used 8.9 vCPU-minutes."]}}